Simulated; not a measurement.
{"series": "A molecule breaks one of a surface atom's bonds (the etchant: HCl; the proton's relay: none; the surface: Ge(100)-(2×1), with one H on each dimer atom; the site: 1; the bond: to *Ge (a back bond); the atom's bonds to the solid: 3)", "what_changes": "the atom's end groups", "about": "These values are gathered from the members' own records, and the series may have further members that aren't given here. A pair of members is compared in the methods that have both. The methods disagree on it if two put it in opposite orders, each by more than any stated margin, and it's otherwise too close to tell if one is within that margin. Signs are counted likewise. A percentage is null where the mean size is within the margin. Agreement between methods doesn't show that they're right.", "quantities": [{"quantity": "the barrier from the lowest earlier minimum on the surface to the saddle, in eV", "methods_and_checks": ["Plane-wave PAW DFT on slabs in VASP 6.6.1, with no zero-point terms. A learned potential proposed the structures, r²SCAN+rVV10 converged them, and any other method is a single point on those. Where 17 saddles from the same search were set against experiments, mostly for small molecules on silicon and metals, r²SCAN+rVV10's energy from the gas was off by 0.38 eV on average (70% of their mean size), and too low in 16. Against seven measured activation energies of eliminations from silanes, halodisilanes and germanes in the gas, r²SCAN+rVV10 with zero-point terms was off by 0.18 eV on average (8%), and missed our mark on the changes between like reactions (0.28 eV off, or about 100% of their mean size). On those molecules ωB97M-V (7%) and CCSD(T) (5%) met our marks. The highest step of one atom's removal didn't predict the measured activation energies of eight whole etches of Si and SiO₂, and missed our mark. Three of those, all by halogens or their atoms, had a stage for which no path to a stable product was found, and the other five were off by 0.8 eV on average (about 80%). These checks, and any counts of repeated searches, are from calculations in our DFT code, another code. The quickest 26 of 28 steps that were searched afresh in both codes had the same sort of outcome, though in one a search found only a part of the path. Their r²SCAN+rVV10 barriers and other energies differed by a mean 0.018 eV (under 2%), and by at most 0.05 eV but for two reaction energies (0.13 and 0.28 eV), whose searches probably found different products. The other 2 weren't compared. RPBE has no dispersion term, so can put a state that dispersion binds, as it does a large adsorbed molecule, far too high. The methods' agreement is therefore also counted without it. A value “on a cluster” is a hybrid's on the slab, corrected to the named method on a cluster that is cut from it, and so isn't independent of that hybrid's."], "members": [{"member": "Cl", "r²SCAN+rVV10": 1.53, "HSE06-D3(BJ)": 1.65, "rev-vdW-DF2": 1.42, "RPBE": 1.72, "ωB97M-V on a cluster": 1.75}, {"member": "F", "r²SCAN+rVV10": 1.51, "HSE06-D3(BJ)": 1.63, "rev-vdW-DF2": 1.42, "RPBE": 1.69, "ωB97M-V on a cluster": 1.76}, {"member": "H", "note": "Its own record lists a doubt.", "r²SCAN+rVV10": 1.38, "HSE06-D3(BJ)": 1.48, "rev-vdW-DF2": 1.28, "RPBE": 1.61, "ωB97M-V on a cluster": 1.58}], "agreement": {"margin": 0.03, "all methods but RPBE and ωB97M-V on a cluster": {"on_each_member's_sign": {"agree": 3, "disagree": 0}, "on_each_pair's_order": {"agree": 2, "disagree": 0, "too_close_to_tell": 1}}, "all methods": {"on_each_member's_sign": {"agree": 3, "disagree": 0}, "on_each_pair's_order": {"agree": 2, "disagree": 0, "too_close_to_tell": 1}}, "HSE06-D3(BJ) against r²SCAN+rVV10": {"on_each_member's_sign": {"agree": 3, "disagree": 0}, "on_each_pair's_order": {"agree": 2, "disagree": 0, "too_close_to_tell": 1}, "mean_difference": 0.113, "mean_absolute_difference_as_percent_of_the_mean_size": 7.7, "mean_absolute_difference_in_changes_between_members_as_percent_of_their_mean_size": 13.3}, "rev-vdW-DF2 against r²SCAN+rVV10": {"on_each_member's_sign": {"agree": 3, "disagree": 0}, "on_each_pair's_order": {"agree": 2, "disagree": 0, "too_close_to_tell": 1}, "mean_difference": -0.1, "mean_absolute_difference_as_percent_of_the_mean_size": 6.8, "mean_absolute_difference_in_changes_between_members_as_percent_of_their_mean_size": 13.3}, "RPBE against r²SCAN+rVV10": {"on_each_member's_sign": {"agree": 3, "disagree": 0}, "on_each_pair's_order": {"agree": 2, "disagree": 0, "too_close_to_tell": 1}, "mean_difference": 0.2, "mean_absolute_difference_as_percent_of_the_mean_size": 13.6, "mean_absolute_difference_in_changes_between_members_as_percent_of_their_mean_size": 33.3}, "ωB97M-V on a cluster against r²SCAN+rVV10": {"on_each_member's_sign": {"agree": 3, "disagree": 0}, "on_each_pair's_order": {"agree": 2, "disagree": 0, "too_close_to_tell": 1}, "mean_difference": 0.223, "mean_absolute_difference_as_percent_of_the_mean_size": 15.2, "mean_absolute_difference_in_changes_between_members_as_percent_of_their_mean_size": 33.3}}}, {"quantity": "the largest rise on the whole way from the reactants to the products, any desorption included, in eV", "methods_and_checks": ["Plane-wave PAW DFT on slabs in VASP 6.6.1, with no zero-point terms. A learned potential proposed the structures, r²SCAN+rVV10 converged them, and any other method is a single point on those. Where 17 saddles from the same search were set against experiments, mostly for small molecules on silicon and metals, r²SCAN+rVV10's energy from the gas was off by 0.38 eV on average (70% of their mean size), and too low in 16. Against seven measured activation energies of eliminations from silanes, halodisilanes and germanes in the gas, r²SCAN+rVV10 with zero-point terms was off by 0.18 eV on average (8%), and missed our mark on the changes between like reactions (0.28 eV off, or about 100% of their mean size). On those molecules ωB97M-V (7%) and CCSD(T) (5%) met our marks. The highest step of one atom's removal didn't predict the measured activation energies of eight whole etches of Si and SiO₂, and missed our mark. Three of those, all by halogens or their atoms, had a stage for which no path to a stable product was found, and the other five were off by 0.8 eV on average (about 80%). These checks, and any counts of repeated searches, are from calculations in our DFT code, another code. The quickest 26 of 28 steps that were searched afresh in both codes had the same sort of outcome, though in one a search found only a part of the path. Their r²SCAN+rVV10 barriers and other energies differed by a mean 0.018 eV (under 2%), and by at most 0.05 eV but for two reaction energies (0.13 and 0.28 eV), whose searches probably found different products. The other 2 weren't compared. RPBE has no dispersion term, so can put a state that dispersion binds, as it does a large adsorbed molecule, far too high. The methods' agreement is therefore also counted without it. A value “on a cluster” is a hybrid's on the slab, corrected to the named method on a cluster that is cut from it, and so isn't independent of that hybrid's."], "members": [{"member": "Cl", "r²SCAN+rVV10": 1.53, "HSE06-D3(BJ)": 1.65, "rev-vdW-DF2": 1.42, "RPBE": 1.84, "ωB97M-V on a cluster": 1.75}, {"member": "F", "r²SCAN+rVV10": 1.51, "HSE06-D3(BJ)": 1.63, "rev-vdW-DF2": 1.42, "RPBE": 1.73, "ωB97M-V on a cluster": 1.76}, {"member": "H", "note": "Its own record lists a doubt.", "r²SCAN+rVV10": 1.38, "HSE06-D3(BJ)": 1.48, "rev-vdW-DF2": 1.28, "RPBE": 1.76, "ωB97M-V on a cluster": 1.58}], "agreement": {"margin": 0.03, "all methods but RPBE and ωB97M-V on a cluster": {"on_each_member's_sign": {"agree": 3, "disagree": 0}, "on_each_pair's_order": {"agree": 2, "disagree": 0, "too_close_to_tell": 1}}, "all methods": {"on_each_member's_sign": {"agree": 3, "disagree": 0}, "on_each_pair's_order": {"agree": 1, "disagree": 0, "too_close_to_tell": 2}}, "HSE06-D3(BJ) against r²SCAN+rVV10": {"on_each_member's_sign": {"agree": 3, "disagree": 0}, "on_each_pair's_order": {"agree": 2, "disagree": 0, "too_close_to_tell": 1}, "mean_difference": 0.113, "mean_absolute_difference_as_percent_of_the_mean_size": 7.7, "mean_absolute_difference_in_changes_between_members_as_percent_of_their_mean_size": 13.3}, "rev-vdW-DF2 against r²SCAN+rVV10": {"on_each_member's_sign": {"agree": 3, "disagree": 0}, "on_each_pair's_order": {"agree": 2, "disagree": 0, "too_close_to_tell": 1}, "mean_difference": -0.1, "mean_absolute_difference_as_percent_of_the_mean_size": 6.8, "mean_absolute_difference_in_changes_between_members_as_percent_of_their_mean_size": 13.3}, "RPBE against r²SCAN+rVV10": {"on_each_member's_sign": {"agree": 3, "disagree": 0}, "on_each_pair's_order": {"agree": 1, "disagree": 0, "too_close_to_tell": 2}, "mean_difference": 0.303, "mean_absolute_difference_as_percent_of_the_mean_size": 20.6, "mean_absolute_difference_in_changes_between_members_as_percent_of_their_mean_size": 106.7}, "ωB97M-V on a cluster against r²SCAN+rVV10": {"on_each_member's_sign": {"agree": 3, "disagree": 0}, "on_each_pair's_order": {"agree": 2, "disagree": 0, "too_close_to_tell": 1}, "mean_difference": 0.223, "mean_absolute_difference_as_percent_of_the_mean_size": 15.2, "mean_absolute_difference_in_changes_between_members_as_percent_of_their_mean_size": 33.3}}}, {"quantity": "the saddle's energy from the gas, in eV", "methods_and_checks": ["Plane-wave PAW DFT on slabs in VASP 6.6.1, with no zero-point terms. A learned potential proposed the structures, r²SCAN+rVV10 converged them, and any other method is a single point on those. Where 17 saddles from the same search were set against experiments, mostly for small molecules on silicon and metals, r²SCAN+rVV10's energy from the gas was off by 0.38 eV on average (70% of their mean size), and too low in 16. Against seven measured activation energies of eliminations from silanes, halodisilanes and germanes in the gas, r²SCAN+rVV10 with zero-point terms was off by 0.18 eV on average (8%), and missed our mark on the changes between like reactions (0.28 eV off, or about 100% of their mean size). On those molecules ωB97M-V (7%) and CCSD(T) (5%) met our marks. The highest step of one atom's removal didn't predict the measured activation energies of eight whole etches of Si and SiO₂, and missed our mark. Three of those, all by halogens or their atoms, had a stage for which no path to a stable product was found, and the other five were off by 0.8 eV on average (about 80%). These checks, and any counts of repeated searches, are from calculations in our DFT code, another code. The quickest 26 of 28 steps that were searched afresh in both codes had the same sort of outcome, though in one a search found only a part of the path. Their r²SCAN+rVV10 barriers and other energies differed by a mean 0.018 eV (under 2%), and by at most 0.05 eV but for two reaction energies (0.13 and 0.28 eV), whose searches probably found different products. The other 2 weren't compared. RPBE has no dispersion term, so can put a state that dispersion binds, as it does a large adsorbed molecule, far too high. The methods' agreement is therefore also counted without it. A value “on a cluster” is a hybrid's on the slab, corrected to the named method on a cluster that is cut from it, and so isn't independent of that hybrid's."], "members": [{"member": "Cl", "r²SCAN+rVV10": 1.22, "HSE06-D3(BJ)": 1.32, "rev-vdW-DF2": 1.11, "RPBE": 1.84, "ωB97M-V on a cluster": 1.47}, {"member": "F", "r²SCAN+rVV10": 1.09, "HSE06-D3(BJ)": 1.2, "rev-vdW-DF2": 1.03, "RPBE": 1.73, "ωB97M-V on a cluster": 1.35}, {"member": "H", "note": "Its own record lists a doubt.", "r²SCAN+rVV10": 1.17, "HSE06-D3(BJ)": 1.23, "rev-vdW-DF2": 1.08, "RPBE": 1.76, "ωB97M-V on a cluster": 1.37}], "agreement": {"margin": 0.03, "all methods but RPBE and ωB97M-V on a cluster": {"on_each_member's_sign": {"agree": 3, "disagree": 0}, "on_each_pair's_order": {"agree": 1, "disagree": 0, "too_close_to_tell": 2}}, "all methods": {"on_each_member's_sign": {"agree": 3, "disagree": 0}, "on_each_pair's_order": {"agree": 1, "disagree": 0, "too_close_to_tell": 2}}, "HSE06-D3(BJ) against r²SCAN+rVV10": {"on_each_member's_sign": {"agree": 3, "disagree": 0}, "on_each_pair's_order": {"agree": 2, "disagree": 0, "too_close_to_tell": 1}, "mean_difference": 0.09, "mean_absolute_difference_as_percent_of_the_mean_size": 7.8, "mean_absolute_difference_in_changes_between_members_as_percent_of_their_mean_size": 38.5}, "rev-vdW-DF2 against r²SCAN+rVV10": {"on_each_member's_sign": {"agree": 3, "disagree": 0}, "on_each_pair's_order": {"agree": 2, "disagree": 0, "too_close_to_tell": 1}, "mean_difference": -0.0867, "mean_absolute_difference_as_percent_of_the_mean_size": 7.5, "mean_absolute_difference_in_changes_between_members_as_percent_of_their_mean_size": 38.5}, "RPBE against r²SCAN+rVV10": {"on_each_member's_sign": {"agree": 3, "disagree": 0}, "on_each_pair's_order": {"agree": 2, "disagree": 0, "too_close_to_tell": 1}, "mean_difference": 0.617, "mean_absolute_difference_as_percent_of_the_mean_size": 53.2, "mean_absolute_difference_in_changes_between_members_as_percent_of_their_mean_size": 38.5}, "ωB97M-V on a cluster against r²SCAN+rVV10": {"on_each_member's_sign": {"agree": 3, "disagree": 0}, "on_each_pair's_order": {"agree": 2, "disagree": 0, "too_close_to_tell": 1}, "mean_difference": 0.237, "mean_absolute_difference_as_percent_of_the_mean_size": 20.4, "mean_absolute_difference_in_changes_between_members_as_percent_of_their_mean_size": 46.2}}}, {"quantity": "the adsorption energy, in eV", "methods_and_checks": ["Plane-wave PAW DFT on slabs in VASP 6.6.1, with no zero-point terms. A learned potential proposed the structures, r²SCAN+rVV10 converged them, and any other method is a single point on those. Where 17 saddles from the same search were set against experiments, mostly for small molecules on silicon and metals, r²SCAN+rVV10's energy from the gas was off by 0.38 eV on average (70% of their mean size), and too low in 16. Against seven measured activation energies of eliminations from silanes, halodisilanes and germanes in the gas, r²SCAN+rVV10 with zero-point terms was off by 0.18 eV on average (8%), and missed our mark on the changes between like reactions (0.28 eV off, or about 100% of their mean size). On those molecules ωB97M-V (7%) and CCSD(T) (5%) met our marks. The highest step of one atom's removal didn't predict the measured activation energies of eight whole etches of Si and SiO₂, and missed our mark. Three of those, all by halogens or their atoms, had a stage for which no path to a stable product was found, and the other five were off by 0.8 eV on average (about 80%). These checks, and any counts of repeated searches, are from calculations in our DFT code, another code. The quickest 26 of 28 steps that were searched afresh in both codes had the same sort of outcome, though in one a search found only a part of the path. Their r²SCAN+rVV10 barriers and other energies differed by a mean 0.018 eV (under 2%), and by at most 0.05 eV but for two reaction energies (0.13 and 0.28 eV), whose searches probably found different products. The other 2 weren't compared. RPBE has no dispersion term, so can put a state that dispersion binds, as it does a large adsorbed molecule, far too high. The methods' agreement is therefore also counted without it. A value “on a cluster” is a hybrid's on the slab, corrected to the named method on a cluster that is cut from it, and so isn't independent of that hybrid's."], "members": [{"member": "Cl", "r²SCAN+rVV10": -0.31, "HSE06-D3(BJ)": -0.33, "rev-vdW-DF2": -0.31, "RPBE": 0.12, "ωB97M-V on a cluster": -0.28}, {"member": "F", "r²SCAN+rVV10": -0.42, "HSE06-D3(BJ)": -0.43, "rev-vdW-DF2": -0.4, "RPBE": 0.03, "ωB97M-V on a cluster": -0.41}, {"member": "H", "note": "Its own record lists a doubt.", "r²SCAN+rVV10": -0.21, "HSE06-D3(BJ)": -0.25, "rev-vdW-DF2": -0.2, "RPBE": 0.15, "ωB97M-V on a cluster": -0.21}], "agreement": {"margin": 0.03, "all methods but RPBE and ωB97M-V on a cluster": {"on_each_member's_sign": {"agree": 3, "disagree": 0}, "on_each_pair's_order": {"agree": 3, "disagree": 0}}, "all methods": {"on_each_member's_sign": {"agree": 0, "disagree": 2, "too_close_to_tell": 1}, "on_each_pair's_order": {"agree": 2, "disagree": 0, "too_close_to_tell": 1}}, "HSE06-D3(BJ) against r²SCAN+rVV10": {"on_each_member's_sign": {"agree": 3, "disagree": 0}, "on_each_pair's_order": {"agree": 3, "disagree": 0}, "mean_difference": -0.0233, "mean_absolute_difference_as_percent_of_the_mean_size": 7.4, "mean_absolute_difference_in_changes_between_members_as_percent_of_their_mean_size": 14.3}, "rev-vdW-DF2 against r²SCAN+rVV10": {"on_each_member's_sign": {"agree": 3, "disagree": 0}, "on_each_pair's_order": {"agree": 3, "disagree": 0}, "mean_difference": 0.01, "mean_absolute_difference_as_percent_of_the_mean_size": 3.2, "mean_absolute_difference_in_changes_between_members_as_percent_of_their_mean_size": 9.5}, "RPBE against r²SCAN+rVV10": {"on_each_member's_sign": {"agree": 0, "disagree": 2, "too_close_to_tell": 1}, "on_each_pair's_order": {"agree": 2, "disagree": 0, "too_close_to_tell": 1}, "mean_difference": 0.413, "mean_absolute_difference_as_percent_of_the_mean_size": 131.9, "mean_absolute_difference_in_changes_between_members_as_percent_of_their_mean_size": 42.9}, "ωB97M-V on a cluster against r²SCAN+rVV10": {"on_each_member's_sign": {"agree": 3, "disagree": 0}, "on_each_pair's_order": {"agree": 3, "disagree": 0}, "mean_difference": 0.0133, "mean_absolute_difference_as_percent_of_the_mean_size": 4.3, "mean_absolute_difference_in_changes_between_members_as_percent_of_their_mean_size": 14.3}}}, {"quantity": "the reaction energy, in eV", "methods_and_checks": ["Plane-wave PAW DFT on slabs in VASP 6.6.1, with no zero-point terms. A learned potential proposed the structures, r²SCAN+rVV10 converged them, and any other method is a single point on those. Where 17 saddles from the same search were set against experiments, mostly for small molecules on silicon and metals, r²SCAN+rVV10's energy from the gas was off by 0.38 eV on average (70% of their mean size), and too low in 16. Against seven measured activation energies of eliminations from silanes, halodisilanes and germanes in the gas, r²SCAN+rVV10 with zero-point terms was off by 0.18 eV on average (8%), and missed our mark on the changes between like reactions (0.28 eV off, or about 100% of their mean size). On those molecules ωB97M-V (7%) and CCSD(T) (5%) met our marks. The highest step of one atom's removal didn't predict the measured activation energies of eight whole etches of Si and SiO₂, and missed our mark. Three of those, all by halogens or their atoms, had a stage for which no path to a stable product was found, and the other five were off by 0.8 eV on average (about 80%). These checks, and any counts of repeated searches, are from calculations in our DFT code, another code. The quickest 26 of 28 steps that were searched afresh in both codes had the same sort of outcome, though in one a search found only a part of the path. Their r²SCAN+rVV10 barriers and other energies differed by a mean 0.018 eV (under 2%), and by at most 0.05 eV but for two reaction energies (0.13 and 0.28 eV), whose searches probably found different products. The other 2 weren't compared. RPBE has no dispersion term, so can put a state that dispersion binds, as it does a large adsorbed molecule, far too high. The methods' agreement is therefore also counted without it. A value “on a cluster” is a hybrid's on the slab, corrected to the named method on a cluster that is cut from it, and so isn't independent of that hybrid's."], "members": [{"member": "Cl", "r²SCAN+rVV10": 0.13, "HSE06-D3(BJ)": 0.2, "rev-vdW-DF2": 0.13, "RPBE": 0.62, "ωB97M-V on a cluster": 0.17}, {"member": "F", "r²SCAN+rVV10": -0.17, "HSE06-D3(BJ)": -0.07, "rev-vdW-DF2": -0.11, "RPBE": 0.36, "ωB97M-V on a cluster": -0.1}, {"member": "H", "note": "Its own record lists a doubt. It's to the lowest product found. The path's own is +0.14 eV in r²SCAN+rVV10. ", "r²SCAN+rVV10": 0.05, "HSE06-D3(BJ)": 0.09, "rev-vdW-DF2": 0.07, "RPBE": 0.47}], "agreement": {"margin": 0.03, "all methods but RPBE and ωB97M-V on a cluster": {"on_each_member's_sign": {"agree": 3, "disagree": 0}, "on_each_pair's_order": {"agree": 3, "disagree": 0}}, "all methods": {"on_each_member's_sign": {"agree": 2, "disagree": 1}, "on_each_pair's_order": {"agree": 3, "disagree": 0}}, "HSE06-D3(BJ) against r²SCAN+rVV10": {"on_each_member's_sign": {"agree": 3, "disagree": 0}, "on_each_pair's_order": {"agree": 3, "disagree": 0}, "mean_difference": 0.07, "mean_absolute_difference_as_percent_of_the_mean_size": 60.0, "mean_absolute_difference_in_changes_between_members_as_percent_of_their_mean_size": 20.0}, "rev-vdW-DF2 against r²SCAN+rVV10": {"on_each_member's_sign": {"agree": 3, "disagree": 0}, "on_each_pair's_order": {"agree": 3, "disagree": 0}, "mean_difference": 0.0267, "mean_absolute_difference_as_percent_of_the_mean_size": 22.9, "mean_absolute_difference_in_changes_between_members_as_percent_of_their_mean_size": 20.0}, "RPBE against r²SCAN+rVV10": {"on_each_member's_sign": {"agree": 2, "disagree": 1}, "on_each_pair's_order": {"agree": 3, "disagree": 0}, "mean_difference": 0.48, "mean_absolute_difference_as_percent_of_the_mean_size": 411.4, "mean_absolute_difference_in_changes_between_members_as_percent_of_their_mean_size": 36.7}, "ωB97M-V on a cluster against r²SCAN+rVV10": {"on_each_member's_sign": {"agree": 2, "disagree": 0}, "on_each_pair's_order": {"agree": 1, "disagree": 0}, "mean_difference": 0.055, "mean_absolute_difference_as_percent_of_the_mean_size": 36.7, "mean_absolute_difference_in_changes_between_members_as_percent_of_their_mean_size": 10.0}}}]}